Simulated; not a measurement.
{"formula": "PbB4O7", "space_group": "Pmn2_1", "property": "point defect", "of": {"defect": "F on O's site", "site": ["O", "2a", 0, 0.7641, 0.3852]}, "method": {"name": "HSE06 supercell at one k-point, with the atoms held where r²SCAN left them after a search in PBEsol, and corrected for its size", "program": "VASP 6.6.1, with our DFT code for the band gap and the permittivities, and pydefect 0.10.1 for the correction"}, "notes": ["The study in r²SCAN has these doubts. A charge more negative than −1 would be unusual for this defect, and isn't counted. Its last electrons may be trapped on the host's atoms beside it. Whether a charge more negative than −1 is stable isn't known, since that turns on an energy that this method can't give. The hybrid ran only on its structures, so a level beside a charge of −2 isn't settled here either.", "Only the nearest neighbours are listed, so longer bonds may be left out.", "In such a compound of Pb, HSE06's gap may be too wide as well as too narrow, and the levels' depths err with it.", "The remaining notes are on the crystal's structure and ground state.", "The gap in r²SCAN is typically 20 to 30% too narrow, by our tests.", "With spin–orbit coupling a gap in r²SCAN is usually too narrow, so it needn't be nearer the real one than the gap without."], "caution": "Some of these results are doubtful; see the notes after them.", "structure": {"cell": {"a": 10.858, "b": 4.46, "c": 4.249}, "sites": [["Pb", "2a", 0, 0.1962, 0], ["B", "4b", 0.1221, 0.6741, 0.4926], ["B", "4b", 0.2485, 0.8233, 0.9653], ["O", "2a", 0, 0.7641, 0.3852], ["O", "4b", 0.1367, 0.7304, 0.8245], ["O", "4b", 0.1446, 0.3609, 0.419], ["O", "4b", 0.2194, 0.872, 0.3197]], "relaxed_in": "r²SCAN", "starting_structure": "a measured one from the Crystallography Open Database"}, "values": {"host_band_gap_eV": 5.63, "stable_charges": [1, -1], "further_charges_may_be_stable": true, "transition_levels": [{"charges": "+1/-1", "above_valence_band_eV": 4.9, "below_conduction_band_eV": 0.72}]}, "ground_state": {"method": "r²SCAN", "program": "our DFT code", "energy_above_hull_meV_per_atom": 0, "magnetic_order": "none"}, "notes_on_the_results": {"notes": ["Charges from +1 to −3 were calculated, in a supercell of 120 atoms whose images lie 9.6 Å apart. There, at one mean-value k-point, away from Γ, VASP relaxed 21 defect structures with PBEsol, and then, with r²SCAN, the best at each charge that the defect held. A relaxation stops, often at its first step in the second functional, once it is predicted to gain under 4 meV more in the first or 8 meV in the second, and that gain is counted. One that runs out of steps may have up to 50 meV left. The size correction (after Kumagai and Oba) uses a static permittivity of 12 to 22 by axis. Of three sites it is on the one that is lowest at a charge of +1, by 0.17 and 0.73 eV in PBEsol. Its other charges were started only there, and on another site its levels may differ. Of the four sites that O has, only three were calculated.", "VASP then ran HSE06 on six of the defect's structures and on the perfect cell, with the atoms held. Those are the states that were stable in r²SCAN or might become so, and the hybrid hasn't tested any other charge. The valence-band top is the perfect cell's highest level, moved by r²SCAN's step from its k-point to the true top, and the gap of 5.6 eV is HSE06's by our DFT code. These values leave out spin–orbit coupling, which narrows the ground state's gap by 0.58 eV.", "As the Fermi level rises through the gap, the defect's charge seems to go from +1 to −1, then −2. (+1/−1) lies 4.90 eV above the valence-band top and 0.72 eV below the conduction-band bottom. It takes more than one electron at once (negative U), and there the charge 0 lies 0.69 eV higher by a hydrogen-like estimate. (−1/−2) isn't settled, and came out 5.47 eV above the valence-band top and 0.15 eV below the conduction-band bottom.", "Counting from the valence-band top, the study from r²SCAN's energies, in the same gap, has (+1/−1) at 4.86 eV; (−1/−2) at 5.46 eV. Not all of that study's levels are settled.", "At a charge of +1, it has 2 B at 1.62 to 1.69 Å, where O had 2 B at 1.46 Å. At a charge of −1, it has 2 B at 1.55 to 2.17 Å and 1 Pb at 2.32 Å, where O had 2 B at 1.46 Å, and lies 0.5 Å off the site, and 2 B atoms have moved 0.8 to 1.0 Å off their sites. At a charge of −2, with one unpaired electron and 68% of the atoms' spin on one Pb and one B, it has 1 B at 1.51 Å and 1 Pb at 2.33 Å, where O had 2 B at 1.46 Å and 1 Pb at 2.53 Å (of which 1 B is now 2.34 Å away), and lies 0.5 Å off the site, and one B atom has moved 1.2 Å off its site.", "That near the conduction-band bottom, and at so high a charge, (−1/−2) may not lie in the gap at all, given the error of the correction for the cell's size."], "on_the_method": {"known_error": "Twenty donors' levels were 0.13 eV from measured ones on average, but the eight deeper than 0.1 eV were 0.3 off and the worst 1.2."}}, "run_times": {"this_property": ["Our DFT code, r²SCAN single point (24 atoms, 60 k-points): 11 s on 4 vCPUs (AMD EPYC).", "Our DFT code, HSE06 single point with band energies (24 atoms, 36 k-points, bands at 3 k-points): 42 s on 16 vCPUs (AMD EPYC).", "Our DFT code, r²SCAN single point with band energies (24 atoms, 147 k-points, bands at 4 k-points): 23 s on 4 vCPUs (Intel Xeon).", "Our DFT code, r²SCAN DFPT Γ-point phonons, permittivity and Born charges with their ground state (24 atoms, 60 k-points, further k-points of its own for the field's response): 50 s on 16 vCPUs (AMD EPYC).", "pydefect, finite-size charge corrections, 33 runs: 1 to 4 s each on 4 vCPUs (AMD EPYC), summing to 75 s.", "Its runs, timed or not, include those on the perfect crystal, and the semilocal search for the defect's structures."]}}